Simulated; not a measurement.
{"formula": "CoN", "space_group": "F-43m", "property": "band gap", "method": {"name": "HSE06, without phonons or spin–orbit coupling", "program": "dft", "known_error": "In our tests HSE06 left no gap in two magnets that are measured to have one of about 1 eV or more."}, "notes": ["The calculation keeps the crystal's symmetry, so it could miss a gap that needs orbitals or charges to order, or atoms to pair.", "The remaining notes are on the crystal's structure and ground state.", "r²SCAN can give a metal moments that are too large, or that the real one lacks, and can choose the wrong order.", "r²SCAN puts the magnetic metals Cr, Fe and Co too low in energy beside many of their compounds, so this crystal's energy above the hull may be too high."], "caution": "Some of these results are doubtful; see the notes after them.", "values": {"band_gap_eV": 0.0}, "structure": {"cell": {"a": 4.252}, "sites": [["Co", "4a", 0, 0, 0], ["N", "4c", 0.25, 0.25, 0.25]], "relaxed_in": "r²SCAN", "starting_structure": "a calculated one from the Materials Project"}, "ground_state": {"method": "r²SCAN", "program": "dft", "energy_above_hull_meV_per_atom": 119, "band_gap_eV": 0.0, "magnetic_order": "antiferromagnetic"}, "notes_on_the_results": {"notes": ["The moments change markedly in HSE06: one on Co is 2.17 μB, against 1.12 μB in r²SCAN.", "The remaining notes are on the crystal's structure and ground state.", "In its magnetic order, a distortion strains the crystal by up to 1.9%, which is averaged out in the structure that is given."]}, "run_times": {"this_property": ["HSE06 single point with band energies, 2 runs (4 atoms, 567 k-points, bands at 7 k-points, spin-polarised): 3.2 to 4.1 min each on 16 vCPUs.", "PBEsol+U single point, 4 runs (4 atoms, 64 k-points, spin-polarised): 1 to 2 s each on 4 vCPUs (AMD EPYC), summing to 6 s.", "PBEsol+U search for the lowest filling of the orbitals (4 atoms, 64 k-points, spin-polarised, light settings): 3 s on 4 vCPUs (AMD EPYC).", "Together these used 2.0 vCPU-hours."]}}